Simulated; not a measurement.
{"formula": "CsMnICl6", "space_group": "C2", "property": "orbital make-up of the electronic states", "method": {"name": "r²SCAN+U+rVV10 (U = 1.7 eV on Mn), with Löwdin's projections of the states", "program": "our DFT code", "known_error": "In our tests on eleven compounds of Cr to Ni, VASP's U, which acts on other orbitals than our DFT code's, gave the d states 1 to 9 points more of the valence edge, in one made the lowest empty state another band's, and moved the d states' centre up by up to 0.4 eV and the anion's p down by up to 0.6 in the five where those were compared, while another choice of orbitals often changes a share by 10 to 60% of itself."}, "notes": ["Our DFT code projects the states on free atoms' orbitals, made orthogonal by Löwdin's method, and our own script averages over energy, so counts and shares are approximate.", "A shell's centre is the mean energy of the middle 80% of its filled states, over all its element's atoms, and its marks are the means around their 10% and 90% points. Its count includes its share of the bonds, so a formally empty shell has one too.", "Energies are from the valence-band top, and states are counted down to −12 eV, or −17 for Cs 5p, I 5p and Cl 3p. A shell may have gaps between its marks, so its centre is a mean and needn't be a level. Weight in a distant band can pull a mark far out, and the centre too.", "The U lowers the filled states of the shell that it acts on and raises the empty ones, so these figures depend on its size.", "The shares of the highest filled and the lowest empty state are means over any states that are degenerate with them. Those within 0.3 eV can differ, since a flatter band nearby can outweigh that state.", "The rest of the states lies in shells that aren't named, such as most elements' outer s, or in no orbital, as between the atoms. Most metals' empty p shells aren't projected on, so their neighbours' counts and shares take in part of that weight.", "The empty d shell of Cs isn't projected on, so the other atoms' shares take in part of that weight.", "These states are calculated without spin–orbit coupling, which would split Cs 5p and I 5p.", "The remaining notes are on the crystal's structure and ground state.", "In our tests on five chlorides and bromides, the gap in r²SCAN with a U was up to 1.5 eV too narrow.", "r²SCAN+U+rVV10 can choose the wrong magnetic order, or give one to a crystal that really has none."], "caution": "The crystal's structure or ground state is in some doubt; see the notes after the results.", "values": {"filled_shells": {"Cs 5p": {"electrons_per_atom": 6.0, "centre_eV": -6.5, "lower_mark_eV": -6.6, "upper_mark_eV": -6.1}, "Mn 3d": {"electrons_per_atom": 5.1, "centre_eV": -3.49, "lower_mark_eV": -4.4, "upper_mark_eV": -1.2}, "I 5p": {"electrons_per_atom": 4.3, "centre_eV": -2.56, "lower_mark_eV": null, "upper_mark_eV": -0.2}, "Cl 3p": {"electrons_per_atom": 5.5, "centre_eV": -1.82, "lower_mark_eV": -3.9, "upper_mark_eV": -0.5}}, "shares_within_0.3_eV_of_the_valence_band_top_percent": {"Cl 3p": 71, "I 5p": 26, "Mn 3d": 2, "the rest": 1}, "shares_within_0.3_eV_of_the_conduction_band_bottom_percent": {"I 5p": 56, "Cl 3p": 42, "Mn 3d": 1, "the rest": 2}, "shares_of_the_highest_filled_state_percent": {"Cl 3p": 60, "I 5p": 31, "Mn 3d": 8, "the rest": 1}, "shares_of_the_lowest_empty_state_percent": {"I 5p": 57, "Cl 3p": 41, "Mn 3d": 1, "the rest": 2}, "other_spins_edge_below_the_valence_band_top_eV": 0.05, "other_spins_edge_above_the_conduction_band_bottom_eV": 1.92, "top_and_bottom_have_opposite_spins": false}, "structure": {"cell": {"a": 8.481, "b": 9.692, "c": 7.094, "beta": 104.05}, "sites": [["Cs", "2a", 0, 0, 0], ["Mn", "2b", 0, 0.618, 0.5], ["I", "2b", 0, 0.1719, 0.5], ["Cl", "4c", 0.1272, 0.4496, 0.7061], ["Cl", "4c", 0.1482, 0.7792, 0.6979], ["Cl", "4c", 0.2255, 0.6236, 0.2756]], "relaxed_in": "r²SCAN+U+rVV10 (U = 1.7 eV on Mn)", "starting_structure": "a calculated one from the Alexandria database"}, "ground_state": {"method": "r²SCAN+U+rVV10", "program": "our DFT code", "energy_above_hull_meV_per_atom": 140, "magnetic_order": "ferromagnetic", "kind_of_order_is_decided_in_this_method": false}, "notes_on_the_results": {"notes": ["Part of I 5p lies far down, among the s bands, which pull its lower mark down to −6.0 eV, so that isn't given as a value.", "The highest energy at which Cs 5p holds most of the states is −6.44 eV, and the next band begins 1.35 eV above that.", "The remaining notes are on the crystal's structure and ground state.", "The crystal's relaxation moved far from the starting structure.", "The magnetic order is undecided, since the lowest states are too close to rank with confidence.", "The electrons with a U may settle in several states, and this is the lowest that a search found in this cell."]}, "run_times": {"this_property": ["Our DFT code, r²SCAN+U+rVV10 single point with density of states (9 atoms, 5×5×5 k-mesh, 648-point k-mesh for the density of states, spin-polarised): 3.0 min on 16 vCPUs (Intel Xeon)."]}}